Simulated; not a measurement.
{"property": "core-level binding energies and their shifts (XPS)", "surface": "amorphous InGaZnO₄ with 6.9 OH per nm²", "species": "What this step leaves on the surface.", "step": "Co-reactant's ligand exchange, on amorphous InGaZnO₄ with 6.9 OH per nm²: first In(NMe₂)₃ monomer binds at O–H and loses NMe₂ as HNMe₂; and in this step H₂O replaces the grafted group's NMe₂ with OH, releasing HNMe₂", "equation": "O–In(NMe₂)₂* + H₂O → O–In(NMe₂)(OH)* + HNMe₂", "notation": "A star marks what is bound to the surface. The atoms before a grafted atom count the surface's hydrogens that its ligands have taken, and it may be bonded to more. NMe₂ is dimethylamido.", "molecules": ["In(NMe₂)₃, tris(dimethylamido)indium", "H₂O, water", "HNMe₂, dimethylamine"], "structure_from": "r²SCAN+rVV10 in our DFT code relaxed it, after a search with a learned potential. In that functional the step's energy is -0.31 eV, where a negative one is downhill. That doesn't show that the step occurs, and the product may have lower forms.", "series": ["Core levels after a step on several surfaces: first In(NMe₂)₃ monomer binds at X–H and loses NMe₂ as HNMe₂; and in this step H₂O replaces the grafted group's NMe₂ with OH, releasing HNMe₂, changing the surface", "Core levels after a step on amorphous InGaZnO₄ with 6.9 OH per nm²: first M(NMe₂)₃ binds at O–H and loses NMe₂ as HNMe₂; and in this step H₂O replaces the grafted group's NMe₂ with OH, releasing HNMe₂, changing the central atom M", "Core levels after a step on amorphous InGaZnO₄ with 6.9 OH per nm²: first InL₃ binds at O–H and loses L as HL; and in this step H₂O replaces the grafted group's L with OH, releasing HL, changing the ligand L"], "slab": "The slab was cut from a glass that the learned potential PET-MAD-S 1.6 quenched from the melt, and that r²SCAN+rVV10 relaxed to zero stress. Its lower part is held, and carries three split water molecules. That potential placed the water, and annealed the slab, and r²SCAN+rVV10 then chose among several forms. Here its cell has 56 O, 12 Zn, 13 In, 12 Ga, 20 H, 2 C and N in all, on 1.16 nm², which makes 0.86 of the added species per nm². This is one patch of 1.2 nm² of one glass, whose sites differ from each other and from other patches'. The clean face is metastable, as a rearranged form of a slab of 105 atoms lies about 0.4 eV lower in r²SCAN+rVV10.", "definition": "A binding energy is the energy that takes one electron out of that atom's core shell, with the other electrons relaxed and the nuclei held, as in the main line of an X-ray photoelectron spectrum (XPS). It counts from the clean face's vacuum level, with the substrate's own lines held where they are on the clean face, as spectra are aligned in practice. A measured spectrum counts from the sample's Fermi level, and so lies several eV lower, so it's the distances between the lines here, the substrate's included, that compare with one. A shift is this line less the other, so that a positive one is a higher binding energy. Its initial-state part is the change in the depth of the shell's Kohn–Sham level without a hole, and its final-state part is the rest, which is negative where the hole is better screened. Satellites, multiplets and vibrations are left out.", "method": "Plane-wave PAW DFT in VASP 6.6.1, in r²SCAN, HSE06 and PBEsol, all on that one structure, with a cutoff of 450 eV, real-space projectors, Gaussian smearing of 0.05 eV, the Γ point, and the Coulomb kernel cut off across the vacuum. The PAW files are O, Zn, In_d, Ga_d, H, C and N_GW. Each energy is the difference of two self-consistent total energies, with and without the hole (ΔSCF). The hole is spherical and has no spin, and the rest of the core is frozen. The runs have no spin. The electron leaves the slab. Our own classical correction turns the thin slab, with a hole in every cell, into a thick solid with one hole. It treats the hole as a charge in a layered dielectric (after Komsa and Pasquarello, Phys. Rev. Lett. 110, 095505, 2013), whose permittivity is the slab's own answer to a field in r²SCAN. With a hole the bands' fillings are held, with few or no empty bands, so VASP's warnings of too few bands and of their order are expected. The energy is minimised until a step gains under 3 meV, or for at most 16 steps (twice, if those still gain over 30), in PBEsol from the ground state's orbitals, and then in each other functional from the last one's. That aims at the state which grows out of the ground state, though where the hole pulls an empty level down, electrons can drift into it. Charges are Bader's, from critic2, and count the hole's own. They're only a rough guide to a shift, since a hole makes its atom's basin swell, and the border between two atoms of one element moves easily. So a species' gain of Bader electrons overstates what the hole draws from the slab, most of all where its atom is bonded to the surface. A bond here is a distance within about 0.4 Å of the sum of two covalent radii.", "scale": "The calculation gives only differences, so each functional is made to match one measured line of each element, which no shift depends on: In 3d5/2 at 443.9 eV from the Fermi level in indium (as given by the X-Ray Data Booklet), with HSE06 made to match r²SCAN on InMe3 gas instead; N 1s at 405.52 eV in NH3 gas (as given by Jana and Herbert, 2023); O 1s at 539.9 eV in H2O gas (as given by Ozaki et al., 2016); C 1s at 290.84 eV in CH4 gas (as given by Wang and Chong, 2025); Ga 2p3/2 at 1116.4 eV from the Fermi level in gallium (as given by the X-Ray Data Booklet), with HSE06 made to match r²SCAN on GaMe3 gas instead; Zn 2p3/2 at 1021.8 eV from the Fermi level in zinc (as given by the X-Ray Data Booklet), with HSE06 made to match r²SCAN on ZnMe2 gas instead. ", "known_errors": "Our lab check was on OH, water and small molecules on oxides, half of them on TiO₂. r²SCAN missed 14 measured shifts between two lines of one element in one sample by 0.30 eV on average, or 11% of their mean size (HSE06 by 0.31 eV and PBEsol by 0.29 eV), and by 1.1 at most, and had the right sign in 14 of the 14 of 0.2 eV or more. It missed 4 distances between lines of unlike elements by 0.34 eV on average, or 0.16% (HSE06 by 0.26 eV and PBEsol by 0.53 eV), and by 0.5 at most. That met our own marks. It had no case like this one, with such a species on this sort of substrate, so these values' errors may be larger. The scale of In, Ga and Zn is set in a metallic crystal, and carries over to other materials less well. On such scales r²SCAN's binding energies of gases were off from measurements by -0.1 to +0.1 eV for Sn, -1.2 to -0.3 eV for Ti, -1.1 to -0.3 eV for Cr, +0.3 to +0.4 eV for Fe and +0.2 to +0.9 eV for Co (at most 0.3%), and no other element was tested. A distance between such a line and another element's has that error too, and shifts between like compounds should be surer. On the molecules by which we chose the PAW files, r²SCAN's shifts differed on average from those of all-electron PySCF, whose whole core relaxes, by 0.04 eV for In (2%; 3 molecules; 0.08 eV in the final-state part alone), 0.04 eV for N (1%; 8 molecules; 0.02 eV in the final-state part alone), 0.03 eV for O (2%; 8 molecules; 0.05 eV in the final-state part alone), 0.05 eV for C (1%; 10 molecules; 0.03 eV in the final-state part alone), 0.04 eV for Ga (2%; 4 molecules; 0.29 eV in the final-state part alone) and 0.14 eV for Zn (6%; 3 molecules; 0.29 eV in the final-state part alone). In tests on a few insulators and semiconductors, a line moved by 0.03 eV on average and 0.16 at most with the holes twice as far apart, at the same coverage (21 holes, in PBEsol); by 0.03 eV on average and 0.10 at most with a thicker slab (9 holes, in PBEsol); by 0.01 eV on average and 0.08 at most with a finer k-mesh (15 holes, in PBEsol); by 0.03 eV on average and 0.13 at most with a cutoff of 600 eV and exact projectors (9 holes, in r²SCAN). Between our thin slabs of one compound, the distance of the substrate's own lines from each other varies by up to about 0.4 eV (0.7 in SrTiO₃). No shift of a surface species from a free molecule was checked against measurements, and such a one also has the error of the face's vacuum level. The lines are for this coverage, and include the field of the species in the other cells. In three PBEsol tests outside metals, a quarter of the coverage moved a line by 0.14 to 0.37 eV, or 14 to 27% of the species' change to the vacuum level. A line also depends on its structure: bonds 0.02 Å shorter moved one molecule's Hf 4f by 0.22 eV.", "substrate": {"about": "Its own lines are of a hole on one atom near the clean slab's middle, which is only 5 Å under its outermost atoms, moved by their initial-state shifts to the mean of that element's atoms there.", "binding_energy_eV": {"In 3d5/2": {"r²SCAN": 448.97, "HSE06": 449.05, "PBEsol": 448.82}, "Ga 2p3/2": {"r²SCAN": 1121.72, "HSE06": 1121.84, "PBEsol": 1121.49}, "Zn 2p3/2": {"r²SCAN": 1025.85, "HSE06": 1025.97, "PBEsol": 1025.75}, "O 1s": {"r²SCAN": 534.55, "HSE06": 534.54, "PBEsol": 534.64}}, "standard_deviation_of_those_atoms'_levels_in_r²SCAN_eV": {"In": 0.35, "Ga": 0.36, "Zn": 0.21, "O": 0.43}, "electronic_permittivity_in_the_slab's_middle_in_r²SCAN": 4.0, "change_of_the_vacuum_level_from_the_clean_face's_in_r²SCAN_eV": -0.29}, "lines": [{"line": "In 3d5/2", "atom": "In1", "which_is": "In in C2H7InNO, bonded to O and N, and to 2 O of the surface", "atoms_like_it_with_itself": 1, "bond_lengths_ang": {"O": [2.04], "N": [2.23], "surface O": [2.02, 2.09]}, "height_over_the_clean_face's_outermost_heavy_atom_ang": -0.3, "binding_energy_eV": {"r²SCAN": 449.89, "HSE06": 450.02, "PBEsol": 449.74}, "shifts": [{"from": "the substrate's own line", "eV": {"r²SCAN": 0.92, "HSE06": 0.97, "PBEsol": 0.92}, "initial-state_part_in_r²SCAN_eV": 0.62, "final-state_part_in_r²SCAN_eV": 0.3}, {"from": "free In(NMe2)3's In bonded to 3 N", "eV": {"r²SCAN": -0.21, "HSE06": -0.19, "PBEsol": -0.32}, "initial-state_part_in_r²SCAN_eV": 0.46, "final-state_part_in_r²SCAN_eV": -0.67}], "in_r²SCAN": {"bader_charge_without_and_with_the_hole_e": [1.79, 2.19], "species'_gain_of_bader_electrons_with_the_hole": 0.34, "correction_for_the_hole's_images_already_included_eV": 2.81}}, {"line": "N 1s", "atom": "N2", "which_is": "N in C2H7InNO, bonded to 2 C and In, and to Ga of the surface", "atoms_like_it_with_itself": 1, "bond_lengths_ang": {"C": [1.47, 1.47], "In": [2.23], "surface Ga": [2.01]}, "height_over_the_clean_face's_outermost_heavy_atom_ang": 0.7, "binding_energy_eV": {"r²SCAN": 403.77, "HSE06": 403.91, "PBEsol": 403.91}, "shifts": [{"from": "free In(NMe2)3's N bonded to 2 C and In", "eV": {"r²SCAN": 0.55, "HSE06": 0.63, "PBEsol": 0.49}, "initial-state_part_in_r²SCAN_eV": 1.42, "final-state_part_in_r²SCAN_eV": -0.87}], "in_r²SCAN": {"bader_charge_without_and_with_the_hole_e": [-1.26, -1.2], "species'_gain_of_bader_electrons_with_the_hole": 0.31, "correction_for_the_hole's_images_already_included_eV": 2.97}}, {"line": "O 1s", "atom": "O3", "which_is": "O in C2H7InNO, bonded to H and In", "atoms_like_it_with_itself": 1, "bond_lengths_ang": {"H": [0.97], "In": [2.04]}, "hydrogen_bonds": ["accepted from O, 1.69 Å from the H", "donated to O, 2.15 Å from the H"], "height_over_the_clean_face's_outermost_heavy_atom_ang": -0.1, "binding_energy_eV": {"r²SCAN": 536.3, "HSE06": 536.34, "PBEsol": 536.27}, "shifts": [{"from": "the substrate's own line", "eV": {"r²SCAN": 1.75, "HSE06": 1.81, "PBEsol": 1.63}, "initial-state_part_in_r²SCAN_eV": 0.65, "final-state_part_in_r²SCAN_eV": 1.1}, {"from": "free H2O's O bonded to 2 H", "eV": {"r²SCAN": -3.6, "HSE06": -3.56, "PBEsol": -3.63}, "initial-state_part_in_r²SCAN_eV": -0.19, "final-state_part_in_r²SCAN_eV": -3.41}], "in_r²SCAN": {"bader_charge_without_and_with_the_hole_e": [-1.26, -0.78], "species'_gain_of_bader_electrons_with_the_hole": 0.28, "correction_for_the_hole's_images_already_included_eV": 2.79}}, {"line": "C 1s", "atom": "C4", "which_is": "C in C2H7InNO, bonded to 3 H and N", "atoms_like_it_with_itself": 2, "bond_lengths_ang": {"H": [1.09, 1.1, 1.1], "N": [1.47]}, "height_over_the_clean_face's_outermost_heavy_atom_ang": 1.6, "binding_energy_eV": {"r²SCAN": 290.75, "HSE06": 290.83, "PBEsol": 290.67}, "shifts": [{"from": "free In(NMe2)3's C bonded to 3 H and N", "eV": {"r²SCAN": -0.2, "HSE06": -0.14, "PBEsol": -0.27}, "initial-state_part_in_r²SCAN_eV": 0.66, "final-state_part_in_r²SCAN_eV": -0.86}], "in_r²SCAN": {"bader_charge_without_and_with_the_hole_e": [0.34, -0.81], "species'_gain_of_bader_electrons_with_the_hole": 0.17, "range_of_the_like_atoms'_initial-state_shifts_from_this_one_eV": [0.0, 0.08], "correction_for_the_hole's_images_already_included_eV": 3.11}}, {"line": "O 1s", "atom": "O5", "which_is": "surface O bonded to H and Ga, and to In of the species", "atoms_like_it_with_itself": 1, "bond_lengths_ang": {"H": [0.98], "Ga": [2.03], "species In": [2.09]}, "hydrogen_bonds": ["donated to O, 1.80 Å from the H"], "height_over_the_clean_face's_outermost_heavy_atom_ang": -1.7, "binding_energy_eV": {"r²SCAN": 535.8, "HSE06": 535.8, "PBEsol": 535.75}, "shifts": [{"from": "the substrate's own line", "eV": {"r²SCAN": 1.25, "HSE06": 1.26, "PBEsol": 1.11}, "initial-state_part_in_r²SCAN_eV": 0.35, "final-state_part_in_r²SCAN_eV": 0.9}], "in_r²SCAN": {"bader_charge_without_and_with_the_hole_e": [-1.34, -0.85], "correction_for_the_hole's_images_already_included_eV": 2.68}}, {"line": "Ga 2p3/2", "atom": "Ga6", "which_is": "surface Ga bonded to 4 O, and to N of the species", "atoms_like_it_with_itself": 1, "bond_lengths_ang": {"O": [1.86, 1.87, 1.98, 2.03], "species N": [2.01]}, "height_over_the_clean_face's_outermost_heavy_atom_ang": -1.1, "binding_energy_eV": {"r²SCAN": 1121.87, "HSE06": 1122.0, "PBEsol": 1121.67}, "shifts": [{"from": "the substrate's own line", "eV": {"r²SCAN": 0.15, "HSE06": 0.16, "PBEsol": 0.18}, "initial-state_part_in_r²SCAN_eV": -0.09, "final-state_part_in_r²SCAN_eV": 0.24}], "in_r²SCAN": {"bader_charge_without_and_with_the_hole_e": [1.87, 2.24], "correction_for_the_hole's_images_already_included_eV": 2.75}}, {"line": "O 1s", "atom": "O7", "which_is": "surface O bonded to Ga, and to In of the species", "atoms_like_it_with_itself": 1, "bond_lengths_ang": {"Ga": [1.82], "species In": [2.02]}, "hydrogen_bonds": ["accepted from O, 2.17 Å from the H"], "height_over_the_clean_face's_outermost_heavy_atom_ang": -0.5, "binding_energy_eV": {"r²SCAN": 534.56, "HSE06": 534.59, "PBEsol": 534.69}, "shifts": [{"from": "the substrate's own line", "eV": {"r²SCAN": 0.02, "HSE06": 0.05, "PBEsol": 0.05}, "initial-state_part_in_r²SCAN_eV": -0.23, "final-state_part_in_r²SCAN_eV": 0.25}], "in_r²SCAN": {"bader_charge_without_and_with_the_hole_e": [-1.22, -0.74], "correction_for_the_hole's_images_already_included_eV": 2.75}}], "agreement_of_the_functionals": {"shifts_whose_sign_they_agree_on": 8, "shifts_whose_sign_they_disagree_on": 0, "other_shifts_within_0.1_eV_of_zero_in_one_or_more": 1, "their_mean_span": "0.10 eV, or 11% of the shifts' mean size"}, "clean_face's_top_atoms'_binding_energies_in_r²SCAN_eV": ["O bonded to H, Ga and In, 2.7 Å deep: 535.99", "O bonded to H, Ga and In, 0.3 Å deep: 537.20", "Ga bonded to 4 O, 2.0 Å deep: 1121.90", "Ga bonded to 4 O, 2.5 Å deep: 1122.23", "In bonded to 5 O, 1.4 Å deep: 449.67", "O bonded to H and Ga, 0.0 Å deep: 536.09", "O bonded to H and Ga, 0.4 Å deep: 536.46", "O bonded to H and 2 Zn, 1.8 Å deep: 536.45", "O bonded to H, In and Zn, 0.5 Å deep: 535.83", "Ga bonded to 5 O, 1.8 Å deep: 1122.26"], "structure": {"about": "In Å, with z along the outward normal. The atoms with lines are numbered, and the rest of the species and the slab's nearest atoms follow.", "cell_ang": [[10.829, 0.0, 0.0], [0.318, 10.751, 0.0], [0.0, 0.0, 25.0]], "atoms": ["In1 0.00 0.00 0.00", "N2 1.92 -0.50 1.01", "O3 -1.74 -1.05 0.18", "C4 2.45 0.51 1.94", "O5 1.07 -1.17 -1.37", "Ga6 2.89 -0.54 -0.75", "O7 0.20 1.99 -0.22", "C 2.00 -1.84 1.62", "H 1.93 0.46 2.90", "H 3.52 0.36 2.10", "H 2.28 1.50 1.51", "H 1.43 -1.88 2.56", "H 3.04 -2.11 1.84", "H 1.58 -2.58 0.93", "H -2.38 -0.65 -0.42", "H 1.03 -1.14 -2.34", "H -1.73 -2.61 -0.47", "Ga 1.39 2.32 -1.56", "O 3.69 -1.99 -1.58", "O 2.81 1.12 -1.60", "O 4.79 -0.16 -0.31", "H 7.29 0.47 -1.81", "O 7.05 -0.45 -2.04", "H -1.89 2.21 -0.71", "H 3.85 3.21 0.88", "H 6.80 -2.23 0.67", "O -1.77 -3.50 -0.91", "O 1.70 -1.06 -4.01", "O -2.49 1.97 -1.44", "Zn 4.70 1.60 -0.92", "O 0.49 1.66 -3.06", "O 1.14 -3.95 -2.23", "Ga 5.58 -1.52 -1.38", "O 6.21 -2.67 0.06", "Ga 2.92 -3.50 -2.23", "O 4.48 3.25 0.16", "Ga -0.70 -3.54 -2.43", "O 2.13 3.91 -2.05", "Zn -1.41 1.82 -3.08"]}, "run_times": ["the ground state of a slab in VASP, in PBEsol and then r²SCAN and then HSE06, with its answer to a field (116 atoms): 1,310 s on 16 vCPUs (AMD EPYC).", "a core hole of a slab in VASP, in PBEsol and then r²SCAN and then HSE06, 7 runs (116 atoms): 904 to 1,731 s each on 16 vCPUs (AMD EPYC, Intel Xeon)."]}